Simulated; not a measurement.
{"formula": "La2MgZnTe5", "space_group": "Cmc2_1", "property": "point defect", "of": {"defect": "Zr on La's site", "site": ["La", "4a", 0, 0.1307, 0.3839]}, "method": {"name": "HSE06 supercell at one k-point, with the atoms held where r²SCAN+rVV10 left them after a search in PBEsol, and corrected for its size", "program": "VASP 6.6.1, with our DFT code for the band gap and the permittivities, and pydefect 0.10.1 for the correction"}, "notes": ["Charges from +1 to −1 were calculated, in a supercell of 54 atoms whose images lie 11.5 Å apart. There, at one mean-value k-point, away from Γ, VASP relaxed twelve defect structures with PBEsol, and then, with r²SCAN+rVV10, the best at each charge that the defect held. A relaxation stops, often at its first step in the second functional, once it is predicted to gain under 4 meV more in the first or 8 meV in the second, and that gain is counted. One that runs out of steps may have up to 50 meV left. The size correction (after Kumagai and Oba) uses a static permittivity of 19 to 20 by axis. Of two sites it is on the one that is lowest at a charge of +1, by 0.04 eV in PBEsol. Its other charges were started only there, and on another site its levels may differ.", "Only the nearest neighbours are listed, so longer bonds may be left out.", "The remaining notes are on the crystal's structure and ground state.", "Without spin–orbit coupling, a narrow gap in r²SCAN+rVV10 of a compound of Sb, Te, Hg or Tl can be too wide as well as too narrow.", "With spin–orbit coupling a gap in r²SCAN+rVV10 is usually too narrow, so it needn't be nearer the real one than the gap without."], "structure": {"cell": {"a": 4.366, "b": 19.011, "c": 12.95}, "sites": [["La", "4a", 0, 0.1132, 0], ["La", "4a", 0, 0.1307, 0.3839], ["Mg", "4a", 0, 0.2025, 0.6738], ["Zn", "4a", 0, 0.4367, 0.2318], ["Te", "4a", 0, 0.0468, 0.6246], ["Te", "4a", 0, 0.2861, 0.0231], ["Te", "4a", 0, 0.3103, 0.3335], ["Te", "4a", 0, 0.3544, 0.688], ["Te", "4a", 0, 0.4977, 0.9078]], "relaxed_in": "r²SCAN+rVV10", "starting_structure": "a calculated one from the Alexandria database"}, "values": {"host_band_gap_eV": 1.37, "stable_charges": [1, 0], "transition_levels": [{"charges": "+1/0", "above_valence_band_eV": 0.94, "below_conduction_band_eV": 0.43}]}, "ground_state": {"method": "r²SCAN+rVV10", "program": "our DFT code", "energy_above_hull_meV_per_atom": 21, "magnetic_order": "none"}, "notes_on_the_results": {"notes": ["VASP then ran HSE06 on four of the defect's structures and on the perfect cell, with the atoms held. Those are the states that were stable in r²SCAN or might become so, with any other spin that lay lowest in PBEsol but that neither of the two could hold, and the hybrid hasn't tested any other charge. The valence-band top is the perfect cell's highest level, moved by r²SCAN's step from its k-point to the true top, and the gap of 1.4 eV is HSE06's by our DFT code. These values leave out spin–orbit coupling, which narrows the ground state's gap by 0.20 eV.", "As the Fermi level rises through the gap, the defect's charge goes from +1 to 0. (+1/0) lies 0.94 eV above the valence-band top and 0.43 eV below the conduction-band bottom. No negative state was found to be stable in the gap.", "Counting from the valence-band top, the study from r²SCAN+rVV10's energies, in the same gap, has (+1/0) at 0.98 eV.", "At a charge of +1, it has 8 Te at 3.02 to 3.40 Å, where La had 8 Te at 3.24 to 3.50 Å. At a charge of 0, with one unpaired electron and 88% of the atoms' spin on one Zr, it has 8 Te at 3.08 to 3.41 Å, where La had 8 Te at 3.24 to 3.50 Å.", "Where Zr has a partly filled d or f shell, its levels are less sure, since its structures and spins come from semilocal functionals, and a hybrid too can misplace such a shell. Much of the conduction-band bottom lies on La, whose 4f levels r²SCAN+rVV10 misplaces, so the defect's levels are less sure than usual. At a charge of −1 the extra electrons spread widely from each of the search's usual starting structures that settled in PBEsol, whose conduction band lies too low. So four distorted starting structures were relaxed again at a k-point where that band lies 0.11 eV higher. The lowest structure that kept those electrons localised was relaxed in r²SCAN+rVV10 at the usual k-point, and kept them there too."], "on_the_method": {"known_error": "Twenty donors' levels were 0.13 eV from measured ones on average, but the eight deeper than 0.1 eV were 0.3 off and the worst 1.2."}}, "run_times": {"this_property": ["Our DFT code, r²SCAN single point, 2 runs (18 atoms): 21 s (20 k-points) and 51 s (80 k-points) on 4 vCPUs (AMD EPYC).", "Our DFT code, r²SCAN single point with band energies (18 atoms, 20 k-points, bands at 48 k-points): 22 s on 16 vCPUs (AMD EPYC).", "Our DFT code, r²SCAN single point with band energies, 2 runs (18 atoms): 28 s (60 k-points, bands at 4 k-points) and 34 s (20 k-points, bands at 16 k-points) on 4 vCPUs (AMD EPYC).", "Our DFT code, HSE06 single point with band energies (18 atoms, 48 k-points, bands at 1 k-point): 13 min on 32 vCPUs (AMD EPYC).", "Our DFT code, r²SCAN DFPT Γ-point phonons, permittivity and Born charges with their ground state (18 atoms, 81 k-points, further k-points of its own for the field's response): 5.0 min on 16 vCPUs (AMD EPYC).", "pydefect, finite-size charge corrections, 20 runs: 2 to 4 s each on 4 vCPUs, summing to 49 s.", "Its runs, timed or not, include those on the perfect crystal, and the semilocal search for the defect's structures."]}}